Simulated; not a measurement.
{"formula": "MgHgZn2S4", "space_group": "I-42m", "property": "dielectric response", "method": {"name": "r²SCAN perturbation theory, at 0 K", "program": "dft", "known_error": "In our tests against measurements, in r²SCAN, electronic permittivities of main-group and closed-shell compounds were typically 4% too high (65 crystals), and static ones under 20 were 4% off (85, mostly measured at room temperature)."}, "notes": ["The indices and the reflectance, at normal incidence, hold well below the gap and above the vibrations, and the polarisability is by Clausius and Mossotti's relation. A single permittivity is a mean over directions, and the single index and the reflectance follow from the mean electronic permittivity. The principal indices are listed lowest first, and the birefringence is their spread.", "Tensors have x along a and y in the plane of a and b, and a Born tensor is that of the atom at its site's listed position, with a row for each direction of the field.", "The listed frequencies are harmonic, at Γ and transverse, with each degenerate set given once. Stability away from Γ wasn't calculated.", "The static permittivity is for a cell that keeps its shape, so it leaves out any part from a piezoelectric strain.", "The values leave out spin–orbit coupling.", "The remaining notes are on the crystal's structure and ground state.", "The gap in r²SCAN is typically 20 to 30% too narrow, by our tests."], "caution": "Some of these results are doubtful; see the notes after them.", "structure": {"cell": {"a": 5.544, "c": 11.337}, "sites": [["Mg", "2a", 0, 0, 0], ["Hg", "2b", 0, 0, 0.5], ["Zn", "4d", 0, 0.5, 0.25], ["S", "8i", 0.2406, 0.2406, 0.1358]], "relaxed_in": "r²SCAN", "starting_structure": "a calculated one from the Alexandria database"}, "values": {"static_permittivity": 9.89, "electronic_permittivity": 5.52, "ionic_permittivity": 4.37, "refractive_index": 2.35, "principal_refractive_indices": [2.342, 2.342, 2.361], "birefringence": 0.018, "reflectance_below_the_gap": 0.162, "electronic_polarisability_Å3_per_formula_unit": 25.0, "static_permittivity_tensor": [[9.89, 0, 0], [0, 9.89, 0], [0, 0, 9.89]], "electronic_permittivity_tensor": [[5.49, 0, 0], [0, 5.49, 0], [0, 0, 5.57]], "born_charges_e": [{"site": "Mg", "mean": 1.96}, {"site": "Hg", "mean": 2.4, "tensor": [[2.27, 0, 0], [0, 2.27, 0], [0, 0, 2.66]]}, {"site": "Zn", "mean": 2.05, "tensor": [[2.1, -0.35, 0], [0.35, 2.1, 0], [0, 0, 1.94]]}, {"site": "S", "mean": -2.11, "tensor": [[-2.11, 0.08, 0.08], [0.08, -2.11, 0.08], [0.01, 0.01, -2.12]]}], "infrared_active_frequencies_cm-1": [53, 69, 122, 186, 222, 258, 263, 284, 343, 375], "permittivity_that_each_adds": [0.47, 0.41, 0.17, 0.37, 0.18, 1.36, 0.68, 0.23, 0.34, 0.17], "other_optical_frequencies_cm-1": [97, 276, 291, 301, 307], "highest_polar_longitudinal_frequency_cm-1": 400}, "ground_state": {"method": "r²SCAN", "program": "dft", "energy_above_hull_meV_per_atom": 31, "magnetic_order": "none"}, "notes_on_the_results": {"notes": ["The k-mesh may be coarse for the vibrations. It wasn't refined further, since a small error in their forces would change the static permittivity by under 4%.", "Of the 4.37 that the ions add to the mean permittivity, 1.36 comes from the vibration at 258 cm⁻¹ (kinetic energy 70% S, 17% Zn and 11% Mg), 0.68 from that at 263 cm⁻¹ (81% S) and 0.47 from that at 53 cm⁻¹ (49% Hg, 37% Zn and 14% S). The polar vibrations' mean frequency, weighted by what each adds and taken over inverse squares, is 117 cm⁻¹.", "The lowest optical vibration's kinetic energy is 49% Hg, 37% Zn and 14% S, and the highest one's 54% Mg and 46% S."]}, "run_times": {"this_property": ["r²SCAN DFPT Γ-point phonons, permittivity and Born charges with their ground state (8 atoms, 5×5×5 k-mesh, further k-points of its own for the field's response): 35 s on 16 vCPUs (AMD EPYC)."]}}